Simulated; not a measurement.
{"formula": "Ta9VO25", "space_group": "I-4", "property": "point defect", "of": {"defect": "F on O's site", "site": ["O", "8g", 0.1767, 0.7833, 0.0066]}, "method": {"name": "HSE06 supercell at one k-point, with the atoms held where r²SCAN left them after a search in PBEsol, and corrected for its size", "program": "VASP 6.6.1, with our DFT code for the band gap and the permittivities, and pydefect 0.10.1 for the correction", "known_error": "Twenty donors' levels were 0.13 eV from measured ones on average, but the eight deeper than 0.1 eV were 0.3 off and the worst 1.2."}, "notes": ["Only the nearest neighbours are listed, so longer bonds may be left out.", "In such a compound of Ta and V, HSE06's gap may be too wide as well as too narrow, and the levels' depths err with it.", "The remaining notes are on the crystal's structure and ground state.", "In our tests on thirteen oxides of pentavalent V, the gap in r²SCAN was from 13% narrower than the measured one to 30% wider, and more often wider."], "caution": "Some of these results are doubtful; see the notes after them.", "structure": {"cell": {"a": 15.734, "c": 3.828}, "sites": [["Ta", "2a", 0, 0, 0], ["Ta", "8g", 0.1033, 0.2201, 0.9984], ["Ta", "8g", 0.1184, 0.6764, 0.997], ["V", "2c", 0, 0.5, 0.25], ["O", "2b", 0, 0, 0.5], ["O", "8g", 0.0114, 0.7211, 0.9954], ["O", "8g", 0.052, 0.1157, 0], ["O", "8g", 0.0563, 0.4275, 0.4885], ["O", "8g", 0.1128, 0.2524, 0.4975], ["O", "8g", 0.1475, 0.6585, 0.5024], ["O", "8g", 0.1767, 0.7833, 0.0066]], "relaxed_in": "r²SCAN", "starting_structure": "a calculated one from the Materials Project"}, "values": {"host_band_gap_eV": 4.05, "stable_charges": [1, 0], "further_charges_may_be_stable": true, "transition_levels": [{"charges": "+1/0", "above_valence_band_eV": 3.1, "below_conduction_band_eV": 0.95}]}, "ground_state": {"method": "r²SCAN", "program": "our DFT code", "energy_above_hull_meV_per_atom": 0, "magnetic_order": "none"}, "notes_on_the_results": {"notes": ["Charges from +1 to −1 were calculated, in a supercell of 105 atoms whose images lie 11.5 Å apart. There, at one mean-value k-point, away from Γ, VASP relaxed ten defect structures with PBEsol, and then, with r²SCAN, the best at each charge that the defect held. A relaxation stops, often at its first step in the second functional, once it is predicted to gain under 4 meV more in the first or 8 meV in the second, and that gain is counted. One that runs out of steps may have up to 50 meV left. The size correction (after Kumagai and Oba) uses a static permittivity of 35 to 55 by axis. Of three sites it is on the one that is lowest at a charge of +1, by 0.23 and 0.31 eV in PBEsol. Its other charges were started only there, and on another site its levels may differ. Of the seven sites that O has, only three were calculated.", "VASP then ran HSE06 on two of the defect's structures and on the perfect cell, with the atoms held. Those are the states that were stable in r²SCAN or might become so, and the hybrid hasn't tested any other charge. The valence-band top is the perfect cell's highest level, moved by r²SCAN's step from its k-point to the true top, and the gap of 4.0 eV is HSE06's by our DFT code. These values leave out spin–orbit coupling, which hardly changes the ground state's gap.", "As the Fermi level rises through the gap, the defect's charge goes from +1 to 0. (+1/0) lies 3.10 eV above the valence-band top and 0.95 eV below the conduction-band bottom. No negative state was found to be stable in the gap (but no starting structure put a second electron into the first one's distortion).", "Counting from the valence-band top, the study from r²SCAN's energies, in the same gap, has (+1/0) at 3.23 eV. That study's energy at a charge of 0 isn't plain r²SCAN's, whose self-interaction tends to spread a carrier. The trapped electron's energy is taken from its orbital, as calculated in the same structure without that carrier.", "At a charge of +1, it has 2 Ta at 2.08 Å, where O had 2 Ta at 1.91 Å. At a charge of 0, with one unpaired electron and 86% of the atoms' spin on one V, it has 2 Ta at 2.07 to 2.13 Å, where O had 2 Ta at 1.91 Å.", "At a charge of 0, HSE06 leaves a force of 1.0 eV/Å, net of any in the perfect cell, on an atom, so that state might gain up to some tenths of an eV by relaxing. With self-interaction taken out, the study in r²SCAN traps an electron 0.82 eV from the conduction-band bottom, at a charge of 0. Methods can differ by half an eV or more on such a carrier, even on one structure.", "At a charge of −1 the extra electrons spread widely from each of the search's usual starting structures that settled in PBEsol, whose conduction band lies too low. So four distorted starting structures were relaxed again at a k-point where that band lies 0.19 eV higher. None gave a settled structure with those electrons localised in the gap. A DX centre isn't ruled out."]}, "run_times": {"this_property": ["Our DFT code, r²SCAN single point (35 atoms, 24 k-points): 26 s on 4 vCPUs (AMD EPYC).", "Our DFT code, HSE06 single point with band energies (35 atoms, 24 k-points, bands at 3 k-points): 5.2 min on 16 vCPUs (AMD EPYC).", "Our DFT code, r²SCAN single point with band energies (35 atoms, 40 k-points, bands at 4 k-points): 15 s on 16 vCPUs (AMD EPYC).", "Our DFT code, r²SCAN DFPT Γ-point phonons, permittivity and Born charges with their ground state (35 atoms, 24 k-points, further k-points of its own for the field's response): 2.6 min on 16 vCPUs (AMD EPYC).", "Our DFT code, r²SCAN DFPT Γ-point phonons with their ground state (35 atoms, 80 k-points): 4.8 min on 16 vCPUs (AMD EPYC).", "pydefect, finite-size charge corrections, 13 runs: 2 to 4 s each on 4 vCPUs, summing to 30 s.", "Its runs, timed or not, include those on the perfect crystal, and the semilocal search for the defect's structures."]}}